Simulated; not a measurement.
{"formula": "SiO2", "space_group": "Cc", "property": "Pockels effect", "method": {"name": "r²SCAN perturbation theory for χ⁽²⁾, the Raman tensors, the Born charges and the vibrations at Γ, in a clamped cell at 0 K and at low optical frequency", "program": "The DFT code, with our own scripts for combining those by Veithen, Gonze and Ghosez's formula", "known_error": "In our tests on ten bulk crystals with gaps over 1.5 eV in r²SCAN, a main entry was typically 16% from the measured one and 0.6 to 1.3 times it, but three or four times off against films of AlN and GaN, and other entries were rougher."}, "notes": ["r is in Voigt's notation, with x along a, y along b and z normal to both. Symmetry gives the entries that aren't listed, and all change sign in the inverted crystal.", "Each largest value is over all polarisations of the light and directions of the field. The field's sense, which isn't given, is the one that makes r positive, and its parts' signs follow that.", "A field E changes the refractive index n by −n³rE/2.", "The electrons' and the ions' parts are given for the six largest entries only.", "The remaining notes are on the crystal's structure and ground state.", "The gap in r²SCAN is typically 20 to 30% too narrow, by our tests."], "caution": "The crystal's structure or ground state is in some doubt; see the notes after the results.", "values": {"largest_r_pm_per_V": 0.65, "largest_n3r_pm_per_V": 2.03, "largest_n3r_over_the_permittivity_along_the_field_pm_per_V": 0.54, "of_the_largest_r": {"light_polarised": "at θ = 85° from z and φ = 0° from x", "field": "at θ = 85° from z and φ = 0° from x", "electrons_part_pm_per_V": 0.39, "ions_part_pm_per_V": 0.26, "clamped_permittivity_along_the_field": 3.78, "vibrations_that_give_most": [{"frequency_cm-1": 66, "part_pm_per_V": 0.17, "kinetic_energy": "72% on O and 28% on Si"}, {"frequency_cm-1": 295, "part_pm_per_V": 0.15, "kinetic_energy": "95% on O"}, {"frequency_cm-1": 441, "part_pm_per_V": 0.15, "kinetic_energy": "71% on O and 29% on Si"}]}, "r_pm_per_V": {"r11": -0.64, "r21": 0.31, "r31": 0.25, "r53": 0.24, "r62": 0.21, "r23": 0.17, "r42": 0.12, "r51": -0.1, "r13": -0.1, "r33": -0.01}, "electrons_parts_pm_per_V": {"r11": -0.37, "r21": 0.22, "r31": 0.18, "r53": 0.18, "r62": 0.22, "r23": 0.11}, "ions_parts_pm_per_V": {"r11": -0.27, "r21": 0.08, "r31": 0.07, "r53": 0.06, "r62": -0.01, "r23": 0.06}, "refractive_indices_for_light_polarised": {"at θ = 66° from z and φ = 0° from x": 1.462, "along b": 1.463, "at θ = 24° from z and φ = 180° from x": 1.466}}, "measured": ["Measured: refractive index 1.47 (tridymite, at 589 nm, average over directions)."], "structure": {"cell": {"a": 5.053, "b": 8.613, "c": 8.282, "beta": 91.94}, "sites": [["Si", "4a", 0, 0.1262, 0], ["Si", "4a", 0.0026, 0.2096, 0.6257], ["O", "4a", 0.2995, 0.1562, 0.0661], ["O", "4a", 0.301, 0.2705, 0.6041], ["O", "4a", 0.4402, 0.4433, 0.0183], ["O", "4a", 0.4624, 0.328, 0.313]], "relaxed_in": "r²SCAN", "starting_structure": "a calculated one from the Materials Project"}, "ground_state": {"method": "r²SCAN", "program": "dft", "energy_above_hull_meV_per_atom": 8, "magnetic_order": "none"}, "notes_on_the_results": {"notes": ["The electrons' response keeps r²SCAN's own gap, which is about 6.3 eV on its k-mesh, though a mesh can miss the band edges. The cell is clamped, as above its acoustic resonances, so the part that a piezoelectric strain adds is left out.", "The product n³r is largest for about the same light and field as r.", "The ratio of n³r to the clamped permittivity along the field is largest for about the same light and field as r.", "The remaining notes are on the crystal's structure and ground state.", "The crystal lies 8 meV per atom above another structure of this formula, a measured one (COD 9005017) in space group P3_221."]}, "run_times": {"this_property": ["r²SCAN DFPT Raman tensors and χ⁽²⁾ with their ground state (12 atoms, 32 k-points, 75-point k-mesh for the density and further k-points of its own for the field's response): 29 s on 16 vCPUs (AMD EPYC).", "r²SCAN DFPT Γ-point phonons, permittivity and Born charges with their ground state (12 atoms, 48 k-points, further k-points of its own for the field's response): 19 s on 16 vCPUs (AMD EPYC).", "Together these used 13 vCPU-minutes."]}}